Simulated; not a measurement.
{"formula": "Cr8Mn", "space_group": "I4/mmm", "property": "relaxed structure and formation energy", "method": {"name": "r²SCAN", "program": "dft", "known_error": "On magnetic metals in our tests, it missed measured formation enthalpies by 0.08 eV per atom and volumes by 2% on average. Its competing phases and elements may have used any of our builds. Put on one zero, their energies agreed within 0.13 meV per atom in nine of ten, but about one magnetic run in fifty ended in another state."}, "notes": ["A learned potential took the relaxation's first steps, and DFT finished it. No distortion of lower symmetry was looked for, except any that an order of spins or orbitals brings, so the crystal may be unstable against one.", "The hull is built from a list of measured and predicted phases of these elements, in the same method. Most of those were relaxed by a learned potential and then loosely by DFT, which in a few left the potential's cell as it was.", "In our tests the cohesive energies of 22 transition metals missed by 0.4 eV per atom on average, and a compound carries its elements' errors in proportion.", "The states at the Fermi level are averaged over about 0.1 eV.", "A label such as Cr1 counts that element's sites, in the structure's order.", "The formation energy is relative to antiferromagnetic bcc Cr and antiferromagnetic δ-Mn (lower in r²SCAN than its usual form).", "Our list of phases has no other structure of this formula, so none was compared.", "r²SCAN puts the magnetic metals Cr, Fe and Co too low in energy beside many of their compounds, so one that has been made can seem unstable, most of all where that element is among its competing phases. In our tests, the formation energies of CoSb, Co₂P, Zr₂Co, HfCo₂, FeGe, FeSi and Cr₃Si lay about 0.1 to 0.2 eV per atom above measured ones, but those of Pt's alloys with Cr or Fe (CrPt₃, FePt, FePt₃ and Fe₃Pt) lay about as far below.", "r²SCAN can give a metal moments that are too large, or that the real one lacks, and can choose the wrong order.", "r²SCAN's large moments on Cr made several metals' volumes over 5% too large in our tests."], "values": {"formation_energy_eV_per_atom": 0.018, "energy_above_hull_meV_per_atom": 18, "cohesive_energy_eV_per_atom": 3.44, "band_gap_eV": 0.0, "states_at_fermi_level_per_eV_per_atom": 0.37, "unenhanced_sommerfeld_coefficient_mJ_per_K2_per_mol_of_atoms": 0.88, "density_g_per_cm3": 6.62, "volume_Å3_per_atom": 13.13, "magnetic_order": "antiferromagnetic", "kind_of_order_is_decided_in_this_method": true, "net_moment_μB_per_formula_unit": 0.0, "dimensions_of_bonding": 3, "is_polar": false, "nearest_neighbours_Å": {"Cr–Cr": 2.56, "Cr–Mn": 2.58}, "neighbours": {"Cr1": "12 Cr (6 at 2.56 to 2.57 and 6 at 2.97 to 2.99 Å) and 2 Mn at 2.58 Å", "Cr2": "13 Cr (8 at 2.57 to 2.58 and 5 at 2.97 to 2.98 Å) and 1 Mn at 2.97 Å", "Mn": "12 Cr (8 at 2.58 and 4 at 2.97 Å) and 2 Mn at 2.97 Å"}, "lowest_mixture_of_other_formulas": [{"formula": "Cr", "share_of_atoms": 0.889}, {"formula": "Mn", "share_of_atoms": 0.111}], "energy_above_that_mixture_meV_per_atom": 18}, "structure": {"cell": {"a": 8.919, "c": 2.971}, "sites": [["Cr", "8h", 0.3325, 0.3325, 0], ["Cr", "8i", 0.3332, 0, 0], ["Mn", "2a", 0, 0, 0]], "relaxed_in": "r²SCAN", "before_relaxation": {"source": "a calculated one from the Alexandria database", "space_group": "I4/mmm", "cell": {"a": 8.511, "c": 2.85}, "sites": [["Cr", "8h", 0.3332, 0.3332, 0], ["Cr", "8i", 0.3325, 0, 0], ["Mn", "2a", 0, 0, 0]]}}, "run_times": {"relaxation_and_ground_state": ["The learned potential PET-OMat, first guess at the structure, which DFT may not use (9 atoms): 10 s on 4 vCPUs (AMD EPYC).", "r²SCAN single point, 4 runs (9 atoms, spin-polarised): from 28 s (81 k-points) to 4.8 min (375 k-points, light settings) on 4 vCPUs (AMD EPYC), summing to 12 min.", "r²SCAN single point, 2 runs (9 atoms, 648 k-points, spin-polarised, light settings): 93 to 94 s each on 16 vCPUs (AMD EPYC).", "r²SCAN relaxation, 6 runs (spin-polarised): from 13 s (9 atoms, 375 k-points, 7 steps) to 28 s (18 atoms, 224 k-points, 7 steps) on 16 vCPUs (AMD EPYC), summing to 2.2 min.", "r²SCAN single point, 12 runs (9 atoms): from 11 s (648 k-points, light settings) to 38 s (648 k-points, spin-polarised, light settings) on 4 vCPUs (AMD EPYC), summing to 4.4 min.", "r²SCAN single point, 59 runs (spin-polarised): from 10 s (18 atoms, 324 k-points, light settings) to 64 s (9 atoms, 648 k-points, light settings) on 16 vCPUs, summing to 30 min.", "r²SCAN single point, with its SCF unconverged, 2 runs (9 atoms, 648 k-points, spin-polarised, light settings): 4.0 to 4.5 min each on 4 vCPUs (AMD EPYC).", "r²SCAN single point with band energies (18 atoms, 352 k-points, bands at 106 k-points, spin-polarised): 30 s on 16 vCPUs (AMD EPYC).", "Together these used 11 vCPU-hours."]}}